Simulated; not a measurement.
{"material": "amorphous SiO₂/largely crystalline HfO₂ with an oxide layer of 75% Sm and 25% Rb", "family": "dipole layers between amorphous silica and largely crystalline hafnia", "design": {"dopant": "Rb", "codopant": "Sm", "share": 75}, "added_cations_1e14_per_cm2": {"Rb": 1.81, "Sm": 5.44}, "method": "Learned potentials made this structure. NEP89 quenched the two films, and PET-MAD relaxed them, and then, with every mass set to 25 u, melted the middle of the stack at 5000 K, held it at 3200 K for 4.5 ps, cooled it to 1400 K in 9 ps and then to 100 K, and relaxed it. r²SCAN in our DFT code at 500 eV (PAW, Γ point, dipole correction) then relaxed it for up to 12 steps, towards 0.12 eV/Å. Atoms tagged 0 stayed where the potentials put them, and those tagged 2 moved as one body. The undoped stacks' and crystalline oxides' values were calculated beforehand in our DFT code, with the same PAW files. A threshold shift is the vacuum step of a blank, which is the same stack with a layer of HfO₂, less this stack's. The learned potential is poor for open 4f shells, so it melted Y in place of Sm, and only the DFT relaxation tells the two apart. There Sm is trivalent, with its 4f electrons held in the core, so their levels are left out of the gap.", "check_against_measurements": "This method missed its check: for six elements, differences between mean shifts were 0.32 V off, where 0.25 was allowed and predicting no change gives 0.44. That supports a large change's direction, and not its size. The other quantities are unchecked. No measured shift was compared for Rb. No measured shift was compared for Sm.", "limits": "There is no silicon channel, gate metal or fixed charge, and the layer was put at the interface by hand. The potentials have no explicit long-range electrostatics. PET-MAD's energies favour large dipoles more than r²SCAN's do, so it probably exaggerates differences between layers. The slab's free faces can set its gap. The melt's height is fixed by an assumed volume for each oxide, which the added thickness mostly repeats.", "note": "This is one small glass. Its step scatters from glass to glass by 0.6 to 1.2 V, depending on the layer, so only the mean of many is a prediction. A state's shares are as our DFT code divides it among the atoms, and another division would give other shares.", "caution": "Some of these results are doubtful; see the notes after them.", "zero_of_the_shifts": "The blank only adds HfO₂ to HfO₂, which should shift nothing, yet its vacuum step lies 0.26 ± 0.05 V from that of the stack with no layer, for an unknown cause. So the zero of these shifts is unsure by about that much, and those from the blank were mostly more negative than the measured ones.", "threshold_shift_of_all_cells_V": {"mean": -0.799, "standard_error": 0.088, "cells": 126, "mean_from_the_stack_with_no_layer": -0.53}, "r2SCAN": {"vacuum_step_hafnia_less_silica_eV": -1.23, "slab_gap_eV": 3.91, "highest_filled_state_shares": {"Si": 0.01, "O": 0.95, "Hf": 0.01, "Sm": 0.02, "Rb": 0.01}, "lowest_empty_state_shares": {"Si": 0.01, "O": 0.51, "Hf": 0.36, "Sm": 0.11, "Rb": 0.01}, "threshold_shift_V": -0.687, "largest_force_left_eV_per_angstrom": 0.095, "dopants": {"Rb": {"effective_coordination_number": 5.99, "oxygen_bond_angstrom": 2.954, "share_of_its_oxygens_on_Si": 0.6, "share_of_its_oxygens_on_Hf": 0.4}, "Sm": {"effective_coordination_number": 5.27, "oxygen_bond_angstrom": 2.31, "share_of_its_oxygens_on_Si": 0.29, "share_of_its_oxygens_on_Hf": 0.75}}, "Si_O_Si_bridges": 43, "oxygens_on_one_Si": 10, "O_O_bonds": 0}, "structure_from_the_learned_potentials": {"cell_angstrom": [10.5, 10.5, 29.0], "elements": "Si Si O O Si O Si O O O O O Si O O O Si O O O O Si O O Si O O O O O Si O O O O O O Si O O Si O O O Si O O O O O O Si O Si O O O Si O Si Si O Si Si Si Si Si O Si O Si O O O O Hf O Hf O O Hf O O Hf Hf Hf O Hf Hf O Hf O O O O O O O O Hf Hf O O O Hf Hf O Hf O O O O O Hf O O Hf Hf O O O Hf O O O O O Hf O O O Hf Hf O O O O Hf Hf Hf O O O O Sm Rb O O O Rb O Sm O Sm O O O Sm O O Sm Sm", "tags": "111011001010100101001111001110011000111011100111001000000111101000000110222122221111121121111222212122212212221121122211112111211122212211212121111111111111111111", "positions_angstrom": [[9.632, 5.374, 15.114], [8.591, 2.484, 10.585], [7.441, 6.622, 10.956], [8.092, 8.083, 7.535], [0.028, 1.997, 8.618], [7.511, 7.606, 13.51], [3.524, 4.917, 7.56], [3.116, 3.634, 6.616], [1.528, 9.188, 9.38], [4.098, 6.416, 5.068], [4.252, 3.019, 11.1], [0.769, 2.7, 5.639], [10.48, 9.558, 9.691], [2.774, 8.664, 6.038], [2.64, 6.227, 7.201], [7.737, 1.776, 9.399], [5.498, 5.743, 5.7], [10.448, 5.161, 13.752], [1.29, 6.825, 5.112], [4.812, 10.078, 5.632], [3.794, 8.298, 10.161], [4.473, 4.438, 10.29], [1.868, 3.771, 19.764], [3.335, 0.458, 10.448], [6.309, 0.128, 5.826], [5.06, 5.32, 7.207], [2.878, 7.341, 12.567], [4.175, 5.718, 11.182], [3.413, 4.467, 9.085], [6.863, 2.955, 7.27], [2.055, 2.389, 6.595], [5.134, 1.87, 8.998], [10.204, 0.362, 8.654], [10.346, 6.828, 7.454], [1.585, 2.335, 8.153], [8.13, 5.674, 8.548], [9.605, 8.147, 9.511], [7.084, 0.322, 12.064], [5.691, 0.835, 11.375], [6.619, 6.899, 5.644], [0.215, 10.345, 12.832], [10.152, 2.464, 10.138], [5.39, 7.83, 12.11], [3.594, 10.123, 8.067], [2.75, 7.057, 5.807], [8.241, 4.062, 10.788], [5.995, 4.629, 9.773], [7.426, 9.332, 11.47], [6.418, 1.572, 5.067], [9.166, 7.465, 5.213], [8.173, 1.542, 11.841], [3.431, 10.082, 6.461], [10.021, 4.987, 5.702], [7.791, 7.989, 5.927], [2.642, 0.963, 6.097], [6.151, 4.342, 5.093], [6.517, 0.387, 7.412], [3.995, 7.302, 11.459], [8.0, 5.3, 15.231], [3.063, 9.614, 9.517], [4.562, 1.525, 10.466], [9.66, 3.036, 7.622], [7.452, 5.267, 10.03], [9.029, 7.041, 8.374], [10.364, 6.546, 5.843], [6.956, 3.012, 5.636], [6.589, 1.735, 8.297], [8.534, 3.008, 5.24], [9.867, 3.431, 6.048], [9.279, 10.136, 13.561], [7.003, 7.835, 11.988], [7.341, 9.453, 5.374], [5.944, 7.462, 23.927], [8.336, 9.211, 21.919], [3.136, 0.461, 23.874], [5.489, 3.787, 18.566], [5.615, 2.212, 22.116], [9.753, 0.458, 22.405], [5.943, 0.462, 23.927], [3.086, 9.213, 21.917], [8.099, 0.262, 14.993], [9.957, 5.872, 18.216], [8.157, 9.107, 16.141], [3.011, 2.093, 19.877], [8.672, 5.797, 19.733], [7.087, 9.211, 23.504], [8.95, 2.043, 15.002], [8.281, 2.325, 19.754], [4.502, 7.462, 22.4], [2.222, 7.001, 15.749], [0.931, 7.126, 17.331], [1.927, 0.469, 19.149], [10.408, 10.075, 11.212], [5.615, 5.711, 22.115], [3.086, 2.213, 21.918], [0.694, 0.458, 23.93], [3.086, 5.715, 21.918], [3.815, 0.403, 16.268], [8.384, 3.963, 23.879], [7.606, 7.379, 15.451], [1.839, 5.709, 23.505], [5.943, 3.963, 23.928], [0.364, 9.21, 22.117], [1.136, 9.175, 13.441], [7.088, 5.711, 23.505], [1.839, 2.209, 23.505], [4.524, 5.724, 18.387], [7.088, 2.211, 23.505], [0.694, 3.96, 23.933], [3.134, 3.962, 23.873], [3.957, 9.178, 18.132], [9.582, 7.514, 20.34], [8.336, 2.213, 21.92], [5.347, 0.57, 17.681], [6.445, 9.554, 18.527], [3.136, 7.462, 23.876], [9.751, 7.459, 22.405], [4.502, 3.963, 22.401], [9.209, 0.568, 20.203], [9.106, 2.458, 17.995], [5.624, 3.974, 16.599], [2.92, 5.616, 19.659], [0.364, 5.71, 22.118], [9.576, 3.93, 20.264], [7.233, 7.137, 19.155], [7.302, 4.336, 19.129], [0.363, 2.21, 22.12], [2.031, 0.277, 17.123], [4.324, 3.921, 20.284], [1.882, 7.423, 19.28], [0.695, 7.459, 23.93], [1.84, 9.208, 23.504], [9.751, 3.959, 22.406], [6.649, 1.162, 16.3], [8.385, 7.462, 23.88], [8.385, 0.46, 23.878], [4.192, 0.394, 20.327], [2.951, 9.146, 19.823], [4.503, 0.463, 22.402], [5.495, 7.707, 18.365], [5.614, 9.212, 22.114], [6.462, 1.922, 18.939], [8.336, 5.714, 21.92], [2.648, 3.983, 14.894], [0.404, 3.712, 18.097], [3.92, 9.584, 13.861], [0.935, 9.115, 17.182], [5.85, 7.257, 16.402], [10.109, 4.2, 16.102], [4.767, 2.41, 14.147], [4.047, 2.229, 18.196], [7.84, 3.21, 16.384], [2.054, 5.335, 17.75], [8.324, 9.157, 19.662], [9.912, 6.922, 15.635], [0.89, 1.279, 13.154], [6.636, 0.241, 13.615], [0.763, 2.865, 14.6], [1.156, 1.936, 16.648], [4.313, 7.55, 20.233], [1.206, 7.124, 13.825], [3.632, 5.297, 16.147]]}, "structure_after_r2SCAN": {"cell_angstrom": [10.5, 10.5, 29.0], "elements": "Si Si O O Si O Si O O O O O Si O O O Si O O O O Si O O Si O O O O O Si O O O O O O Si O O Si O O O Si O O O O O O Si O Si O O O Si O Si Si O Si Si Si Si Si O Si O Si O O O O Hf O Hf O O Hf O O Hf Hf Hf O Hf Hf O Hf O O O O O O O O Hf Hf O O O Hf Hf O Hf O O O O O Hf O O Hf Hf O O O Hf O O O O O Hf O O O Hf Hf O O O O Hf Hf Hf O O O O Sm Rb O O O Rb O Sm O Sm O O O Sm O O Sm Sm", "tags": "111011001010100101001111001110011000111011100111001000000111101000000110222122221111121121111222212122212212221121122211112111211122212211212121111111111111111111", "positions_angstrom": [[9.506, 5.554, 15.106], [8.588, 2.502, 10.57], [7.453, 6.652, 10.963], [8.092, 8.083, 7.535], [0.028, 1.993, 8.606], [7.514, 7.713, 13.502], [3.524, 4.917, 7.56], [3.116, 3.634, 6.616], [1.528, 9.198, 9.433], [4.098, 6.416, 5.068], [4.235, 3.039, 11.088], [0.769, 2.7, 5.639], [10.466, 9.573, 9.677], [2.774, 8.664, 6.038], [2.64, 6.227, 7.201], [7.742, 1.775, 9.391], [5.498, 5.743, 5.7], [10.234, 5.288, 13.704], [1.29, 6.825, 5.112], [4.812, 10.078, 5.632], [3.841, 8.298, 10.081], [4.468, 4.466, 10.299], [1.874, 4.074, 19.809], [3.336, 0.468, 10.444], [6.309, 0.128, 5.826], [5.06, 5.32, 7.207], [2.889, 7.475, 12.487], [4.188, 5.749, 11.199], [3.407, 4.503, 9.094], [6.863, 2.955, 7.27], [2.055, 2.389, 6.595], [5.129, 1.888, 8.985], [10.214, 0.359, 8.614], [10.346, 6.828, 7.454], [1.585, 2.335, 8.153], [8.13, 5.674, 8.548], [9.614, 8.143, 9.506], [7.074, 0.366, 12.06], [5.688, 0.864, 11.353], [6.619, 6.899, 5.644], [0.16, 10.455, 12.776], [10.148, 2.466, 10.119], [5.404, 7.879, 12.081], [3.594, 10.123, 8.067], [2.75, 7.057, 5.807], [8.256, 4.085, 10.774], [5.995, 4.649, 9.789], [7.428, 9.388, 11.44], [6.418, 1.572, 5.067], [9.166, 7.465, 5.213], [8.155, 1.593, 11.84], [3.431, 10.082, 6.461], [10.021, 4.987, 5.702], [7.791, 7.989, 5.927], [2.642, 0.963, 6.097], [6.151, 4.342, 5.093], [6.517, 0.387, 7.412], [4.024, 7.349, 11.412], [7.88, 5.51, 15.269], [3.068, 9.623, 9.516], [4.555, 1.547, 10.454], [9.66, 3.036, 7.622], [7.453, 5.292, 10.036], [9.029, 7.041, 8.374], [10.364, 6.546, 5.843], [6.956, 3.012, 5.636], [6.589, 1.735, 8.297], [8.534, 3.008, 5.24], [9.867, 3.431, 6.048], [9.245, 10.243, 13.549], [7.014, 7.894, 11.972], [7.341, 9.453, 5.374], [5.893, 7.752, 23.92], [8.286, 9.501, 21.912], [3.086, 0.751, 23.867], [5.445, 4.069, 18.54], [5.564, 2.502, 22.108], [9.703, 0.748, 22.398], [5.893, 0.752, 23.92], [3.036, 9.503, 21.91], [8.07, 0.416, 14.976], [9.925, 6.135, 18.205], [8.15, 9.28, 16.171], [3.001, 2.371, 19.876], [8.63, 6.068, 19.709], [7.037, 9.501, 23.497], [8.889, 2.191, 14.952], [8.231, 2.604, 19.761], [4.451, 7.752, 22.393], [2.147, 7.341, 15.735], [0.888, 7.381, 17.323], [1.893, 0.776, 19.128], [10.321, 10.128, 11.175], [5.564, 6.001, 22.108], [3.035, 2.503, 21.91], [0.644, 0.748, 23.923], [3.035, 6.005, 21.911], [3.751, 0.662, 16.237], [8.334, 4.252, 23.872], [7.551, 7.573, 15.459], [1.789, 5.999, 23.498], [5.893, 4.253, 23.921], [0.314, 9.5, 22.11], [1.123, 9.322, 13.376], [7.038, 6.001, 23.498], [1.789, 2.499, 23.498], [4.513, 6.001, 18.398], [7.038, 2.5, 23.498], [0.643, 4.25, 23.926], [3.084, 4.251, 23.866], [3.886, 9.466, 18.112], [9.551, 7.763, 20.329], [8.285, 2.503, 21.913], [5.273, 0.817, 17.661], [6.38, 9.808, 18.493], [3.085, 7.752, 23.869], [9.701, 7.749, 22.398], [4.452, 4.252, 22.394], [9.226, 0.889, 20.249], [9.109, 2.552, 18.036], [5.528, 4.192, 16.571], [2.894, 5.9, 19.651], [0.313, 5.999, 22.111], [9.515, 4.203, 20.25], [7.19, 7.371, 19.089], [7.32, 4.574, 18.974], [0.313, 2.5, 22.113], [1.974, 0.503, 17.106], [4.326, 4.193, 20.278], [1.852, 7.7, 19.275], [0.645, 7.749, 23.923], [1.79, 9.498, 23.497], [9.701, 4.249, 22.399], [6.581, 1.296, 16.252], [8.334, 7.752, 23.872], [8.335, 0.75, 23.87], [4.159, 0.675, 20.314], [2.901, 9.425, 19.818], [4.453, 0.753, 22.395], [5.452, 7.98, 18.363], [5.564, 9.502, 22.107], [6.437, 2.194, 18.867], [8.285, 6.004, 21.913], [2.567, 4.366, 14.712], [0.396, 3.915, 18.099], [3.854, 9.747, 13.805], [0.812, 9.38, 17.253], [5.769, 7.503, 16.377], [10.008, 4.392, 16.088], [4.713, 2.586, 14.186], [4.014, 2.509, 18.185], [7.764, 3.37, 16.433], [2.05, 5.629, 17.732], [8.403, 9.472, 19.506], [9.84, 7.088, 15.621], [0.816, 1.41, 13.017], [6.604, 0.306, 13.606], [0.691, 3.079, 14.465], [1.145, 2.155, 16.575], [4.281, 7.857, 20.217], [1.151, 7.201, 13.742], [3.66, 5.627, 16.054]]}, "notes_on_the_results": {"known_limit": "Where our DFT code holds a lanthanide's 4f shell in the core, it uses pslibrary's PAW files with an added f projector. That projector was set by agreement with VASP, so a repeat in VASP isn't wholly independent. "}, "run_times": ["melt and quench of 2 cells with the learned potential PET-MAD, 64 runs (162 atoms): 2,104 to 6,999 s each on 4 vCPUs (AMD EPYC, Intel Xeon).", "r²SCAN relaxation in our DFT code, 127 runs (162 atoms): 196 to 1,359 s each on 16 vCPUs (AMD EPYC, Intel Xeon).", "HSE06 single point in our DFT code, 4 runs (162 atoms): 490 to 1,117 s each on 16 vCPUs (AMD EPYC, Intel Xeon)."]}